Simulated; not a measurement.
{"formula": "Ba2La3Cu2CmO10", "space_group": "Amm2", "property": "orbital make-up of the electronic states", "method": {"name": "r²SCAN+U (U = 3 eV on Cu), with Löwdin's projections of the states", "program": "our DFT code", "known_error": "In our tests on eleven compounds of Cr to Ni, VASP's U, which acts on other orbitals than our DFT code's, gave the d states 1 to 9 points more of the valence edge, in one made the lowest empty state another band's, and moved the d states' centre up by up to 0.4 eV and the anion's p down by up to 0.6 in the five where those were compared, while another choice of orbitals often changes a share by 10 to 60% of itself."}, "notes": ["Our DFT code projects the states on free atoms' orbitals, made orthogonal by Löwdin's method, and our own script averages over energy, so counts and shares are approximate.", "A shell's centre is the mean energy of the middle 80% of its filled states, over all its element's atoms, and its marks are the means around their 10% and 90% points. Its count includes its share of the bonds, so a formally empty shell has one too.", "What a shell has below the lowest energy that is counted, as in the 2s bands of N, O and F, is left out, so its count can be short.", "Energies are from the valence-band top, and states are counted down to −12 eV, or −17 for Ba 5p. A shell may have gaps between its marks, so its centre is a mean and needn't be a level. Weight in a distant band can pull a mark far out, and the centre too.", "The U lowers the filled states of the shell that it acts on and raises the empty ones, so these figures depend on its size.", "In reality the 5f states of Cm are much changed by spin–orbit coupling and by correlation, which are left out, so their figures are only a rough guide.", "The shares of the highest filled and the lowest empty state are means over any states that are degenerate with them. Those within 0.3 eV can differ, since a flatter band nearby can outweigh that state.", "The rest of the states lies in shells that aren't named, such as most elements' outer s, or in no orbital, as between the atoms. Most metals' empty p shells aren't projected on, so their neighbours' counts and shares take in part of that weight.", "The empty d shell of Ba is projected on for the shares, and not for the counts.", "The d shells of Ba, La and Cm are wide enough to take in part of the neighbours' states, so their weight in the filled states can be too high.", "The f shell of La is empty in the free atom, so its count is mixed in from other states, and its weight in the filled states depends much on the projection.", "These states are calculated without spin–orbit coupling, which would split Ba 5p.", "The remaining notes are on the crystal's structure and ground state.", "Nearly all the compounds of Cm from which the hull is built are copies of like elements' compounds, so a missing competing phase is likelier than usual.", "In our tests on ten oxides and oxychlorides of divalent Cu, the gap in r²SCAN with a U missed measured ones by 0.4 eV on average, and was from 1.0 too narrow to 0.4 too wide.", "With spin–orbit coupling a gap in r²SCAN+U is usually too narrow, so it needn't be nearer the real one than the gap without.", "r²SCAN+U can choose the wrong magnetic order, or give one to a crystal that really has none."], "caution": "The crystal's structure or ground state is in some doubt; see the notes after the results.", "values": {"filled_shells": {"Ba 5p": {"electrons_per_atom": 5.9, "centre_eV": -11.77, "lower_mark_eV": -11.9, "upper_mark_eV": -11.2}, "La 5d": {"electrons_per_atom": 1.2, "centre_eV": -2.83, "lower_mark_eV": -4.7, "upper_mark_eV": -1.5}, "La 4f": {"electrons_per_atom": 0.2, "centre_eV": -1.94, "lower_mark_eV": -3.7, "upper_mark_eV": -0.8}, "Cu 3d": {"electrons_per_atom": 9.2, "centre_eV": -4.07, "lower_mark_eV": -5.4, "upper_mark_eV": -1.9}, "Cm 6d": {"electrons_per_atom": 1.2, "centre_eV": -2.8, "lower_mark_eV": -4.7, "upper_mark_eV": -1.4}, "Cm 5f": {"electrons_per_atom": 7.1, "centre_eV": -1.15, "lower_mark_eV": -2.3, "upper_mark_eV": -0.5}, "O 2p": {"electrons_per_atom": 5.0, "centre_eV": -2.3, "lower_mark_eV": -4.3, "upper_mark_eV": -0.9}}, "shares_within_0.3_eV_of_the_valence_band_top_percent": {"O 2p": 67, "Cu 3d": 19, "Cm 5f": 4, "La 5d": 3, "La 4f": 1, "Cm 6d": 1, "the rest": 5}, "shares_within_0.3_eV_of_the_conduction_band_bottom_percent": {"Cu 3d": 54, "O 2p": 32, "La 5d": 4, "La 4f": 2, "Cm 6d": 1, "the rest": 6}, "shares_of_the_highest_filled_state_percent": {"O 2p": 71, "Cu 3d": 19, "La 5d": 1, "La 4f": 1, "the rest": 7}, "shares_of_the_lowest_empty_state_percent": {"Cu 3d": 54, "O 2p": 31, "La 5d": 3, "Cm 6d": 2, "La 4f": 1, "Ba 5d": 1, "Cm 5f": 1, "the rest": 7}, "other_spins_edge_below_the_valence_band_top_eV": 0.19, "other_spins_edge_above_the_conduction_band_bottom_eV": 0.9, "top_and_bottom_have_opposite_spins": true}, "structure": {"cell": {"a": 5.862, "b": 9.639, "c": 9.584}, "sites": [["Ba", "4d", 0, 0.2478, 0], ["La", "2b", 0.5, 0, 0.4202], ["La", "4e", 0.5, 0.1743, 0.7479], ["Cu", "2a", 0, 0, 0.2448], ["Cu", "2a", 0, 0, 0.7509], ["Cm", "2b", 0.5, 0, 0.0729], ["O", "4c", 0.2376, 0, 0.6095], ["O", "4c", 0.239, 0, 0.8924], ["O", "4e", 0.5, 0.2476, 0.9964], ["O", "8f", 0.2396, 0.1382, 0.2433]], "relaxed_in": "r²SCAN+U (U = 3 eV on Cu)", "starting_structure": "a guess, made by putting other elements into another crystal's structure, with its cell estimated from like compounds, by learned potentials and a fit to DFT's volumes"}, "ground_state": {"method": "r²SCAN+U", "program": "our DFT code", "energy_above_hull_meV_per_atom": 2, "magnetic_order": "ferrimagnetic", "kind_of_order_is_decided_in_this_method": false}, "notes_on_the_results": {"notes": ["The highest energy at which Ba 5p holds most of the states is −11.49 eV, and the next band begins 5.40 eV above that.", "The remaining notes are on the crystal's structure and ground state.", "The magnetic order is undecided, since the lowest states are too close to rank with confidence.", "The electrons with a U may settle in several states, and this is the lowest that a search found in this cell."]}, "run_times": {"this_property": ["Our DFT code, r²SCAN+U single point with density of states, 2 runs (18 atoms, 80 k-points, 640-point k-mesh for the density of states, spin-polarised): 3.0 to 3.5 min each on 16 vCPUs (Intel Xeon).", "Of these, the runs added for the analysis of the shells (methods run: r²SCAN+U) used 49 vCPU-minutes.", "Of these, the runs added for the analysis of the band edges (methods run: r²SCAN+U) used 57 vCPU-minutes.", "A calculation may also rest on runs that weren't added for it."]}}